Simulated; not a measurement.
{"material": "amorphous In₂O₃ on monolayer WSe₂", "family": "amorphous insulators on monolayer channels", "design": {"channel": "WSe2", "host": "In", "guest": null, "share": 0.2, "nitrogen": 0}, "what": "one periodic stack of amorphous In₂O₃ and monolayer WSe₂, with two interfaces", "formula": "In56W12H8O88Se24", "method": "A stack is periodic, with one perfect trigonal prismatic sheet of 12 formula units between the two faces of a film of the insulator. The film was melted and quenched alone by the learned potential PET-MAD, with every mass set to 25 u, and four hydrogens on each face, which extra anions balance (two H₂O in an oxide). Restraints kept it within 21 Å, the anions apart, and each hydrogen on an anion near its face. That potential, with D3's dispersion, laid the sheet on the film and set the stack's height. Then r²SCAN+rVV10 relaxed its atoms for up to about eight steps at Γ, and r²SCAN at one other k-point lined up the sheet and the film's middle by the potentials at their atoms. The insulator's edges are medians over 6 cells of the glass alone, which PET-MAD quenched and r²SCAN relaxed. They are from PBE0 with 1/ε∞ of exact exchange, in one snapshot of PET-MAD's zero-point and 300 K vibrations. The sheet is cut from the 2H crystal, as r²SCAN+rVV10 relaxes that. Its edges are the free sheet's in HSE06, each moved as spin–orbit coupling moves r²SCAN's. The code is our DFT code, but for the crystal, the spin–orbit shifts and the glass's ε∞, which are VASP's.", "check_against_measurements": {"summary": "This method failed its check, against 20 barriers for holes by photoemission on MoS₂ and WS₂ of one or more layers. A change of insulator was 1.31 eV off (root mean square), where 0.5 was allowed and predicting no change gives 1.28. The values were 1.0 eV off, and the worst, one each of TiO₂ and ZnO, 2.5 eV. Three changes of channel on silica were 0.95 eV off, against 0.57. Six conduction edges by internal photoemission were from 0.4 eV too low to 1.4 eV too high. These figures are from before hydrogen was tethered to the anions in the melt. The channel's gap, which the barrier for electrons subtracts, is unchecked, as are the density, the permittivity and the bonds.", "properties": {}}, "caveats": ["The barriers rest on the dipoles of the film's faces, which the potential and the assumed amount of hydrogen set, and the standard errors leave that out. The potential feels no long-range field, and nothing keeps a film unpolarised. So a stack's barriers are for the film's middle, between faces whose own can differ by 2 eV. An insulator that is grown on a sheet may meet it quite differently, and its screening of the sheet's gap isn't included.", "A stack has a gap if r²SCAN gives it over 0.3 eV at its one k-point. The others are averaged in, and the mean is unsound if they are the majority.", "By our own rule, a cell is partly crystallised if its cations' strongest Bragg peak is over half a perfect crystal's. Glassy ones have 0.15 to 0.4 of it, and some lie between.", "The hybrid's gaps of these glasses can miss those of real films by about 2 eV either way. Silica's is 9.9 eV against a measured 8.9 (Afanas'ev and Stesmans, 2000).", "The quick quench leaves defects in some films, such as molecules of water, or silicon with under four anions."], "this_stack": {"electron_barrier_ev": -1.784, "hole_barrier_ev": 2.375, "r2scan_gap_at_one_k_point_ev": 0.875}, "mean_of_all_stacks": {"electron_barrier_ev": -1.745, "hole_barrier_ev": 2.335, "percent_with_a_gap": 100.0}, "partly_crystallised": false, "strongest_bragg_peak_of_the_cations": 0.417, "closest_pair_across_without_hydrogen": {"atoms": "Se–O", "angstrom": 2.94}, "hydrogens_on_no_anion": 0, "oxygens_with_two_or_more_hydrogens": 0, "quench_ps": 15.6, "structure_from_learned_potential": {"lattice_angstrom": [[11.424, 0.0, 0.0], [-5.712, 9.894, 0.0], [0.0, 0.0, 27.339]], "sites_fractional": [["W", 0.1355, 0.6231, 0.0549], ["Se", 0.8022, 0.2891, 0.9939], ["Se", 0.8016, 0.2897, 0.1158], ["W", 0.3013, 0.955, 0.0544], ["Se", 0.9696, 0.6236, 0.9939], ["Se", 0.9687, 0.6224, 0.116], ["W", 0.1358, 0.1228, 0.0548], ["Se", 0.8025, 0.7898, 0.9941], ["Se", 0.8016, 0.7888, 0.116], ["W", 0.3023, 0.456, 0.0546], ["Se", 0.9699, 0.1236, 0.9943], ["Se", 0.969, 0.1231, 0.1157], ["W", 0.4663, 0.7871, 0.0549], ["Se", 0.1358, 0.4565, 0.9939], ["Se", 0.1361, 0.4565, 0.1157], ["W", 0.4689, 0.2894, 0.0541], ["Se", 0.134, 0.9552, 0.9945], ["Se", 0.1358, 0.9563, 0.1158], ["W", 0.6357, 0.6231, 0.0543], ["Se", 0.3019, 0.2888, 0.9936], ["Se", 0.3029, 0.2893, 0.1152], ["W", 0.8028, 0.9556, 0.0551], ["Se", 0.4682, 0.6224, 0.9935], ["Se", 0.4695, 0.6224, 0.1152], ["W", 0.6358, 0.1234, 0.055], ["Se", 0.3014, 0.7887, 0.9938], ["Se", 0.3017, 0.79, 0.1158], ["W", 0.8032, 0.4566, 0.0546], ["Se", 0.469, 0.1222, 0.9937], ["Se", 0.4683, 0.1218, 0.1145], ["W", 0.9684, 0.7889, 0.0552], ["Se", 0.636, 0.4562, 0.9935], ["Se", 0.6361, 0.457, 0.1145], ["W", 0.9688, 0.2901, 0.0549], ["Se", 0.6325, 0.9542, 0.9954], ["Se", 0.6352, 0.9551, 0.1152], ["In", 0.6849, 0.9266, 0.3637], ["In", 0.9114, 0.3838, 0.458], ["In", 0.4872, 0.0383, 0.6825], ["In", 0.659, 0.5869, 0.3732], ["O", 0.9541, 0.8915, 0.6047], ["O", 0.8337, 0.6221, 0.5424], ["O", 0.1206, 0.1945, 0.8677], ["O", 0.7746, 0.4122, 0.6066], ["In", 0.2761, 0.2459, 0.6128], ["In", 0.8975, 0.7085, 0.4712], ["In", 0.9736, 0.8032, 0.8159], ["In", 0.5818, 0.9283, 0.8601], ["O", 0.7698, 0.6478, 0.8119], ["O", 0.3195, 0.8213, 0.681], ["In", 0.5182, 0.1339, 0.2559], ["O", 0.0652, 0.8647, 0.7135], ["O", 0.0615, 0.0709, 0.4438], ["O", 0.4138, 0.7826, 0.8937], ["O", 0.8456, 0.2164, 0.6259], ["O", 0.5295, 0.837, 0.3123], ["O", 0.1542, 0.2604, 0.7478], ["O", 0.6471, 0.7605, 0.2413], ["In", 0.2054, 0.8243, 0.7494], ["In", 0.0182, 0.2664, 0.3753], ["In", 0.8879, 0.0442, 0.4818], ["In", 0.0903, 0.063, 0.7206], ["In", 0.3621, 0.5679, 0.5414], ["In", 0.6177, 0.4489, 0.2562], ["In", 0.9234, 0.0551, 0.8451], ["O", 0.3462, 0.5444, 0.6977], ["O", 0.4129, 0.694, 0.605], ["O", 0.701, 0.2852, 0.444], ["O", 0.543, 0.0761, 0.8359], ["O", 0.68, 0.5731, 0.45], ["O", 0.4702, 0.4013, 0.6266], ["In", 0.6035, 0.7204, 0.4702], ["In", 0.5879, 0.6318, 0.7953], ["In", 0.3273, 0.5624, 0.3978], ["In", 0.6739, 0.1632, 0.7762], ["O", 0.7153, 0.6476, 0.6335], ["O", 0.9869, 0.5874, 0.4539], ["O", 0.343, 0.218, 0.4637], ["O", 0.8569, 0.5537, 0.695], ["O", 0.5698, 0.6041, 0.5396], ["O", 0.7042, 0.9099, 0.5902], ["In", 0.0445, 0.3274, 0.5778], ["O", 0.1821, 0.898, 0.8174], ["O", 0.636, 0.2447, 0.7103], ["In", 0.2029, 0.2828, 0.4735], ["O", 0.3304, 0.4928, 0.467], ["O", 0.3656, 0.9479, 0.2798], ["O", 0.6086, 0.0689, 0.5212], ["O", 0.9392, 0.394, 0.3765], ["O", 0.8939, 0.9837, 0.6902], ["O", 0.4068, 0.5287, 0.8294], ["O", 0.3897, 0.7077, 0.221], ["In", 0.3304, 0.7844, 0.3328], ["O", 0.0121, 0.9362, 0.2881], ["In", 0.8894, 0.0518, 0.6215], ["O", 0.7024, 0.9547, 0.442], ["O", 0.8067, 0.535, 0.3574], ["O", 0.6544, 0.8339, 0.8156], ["O", 0.6089, 0.7293, 0.7246], ["O", 0.3325, 0.184, 0.281], ["O", 0.8981, 0.0747, 0.3518], ["O", 0.7959, 0.6087, 0.2381], ["In", 0.6374, 0.474, 0.5796], ["In", 0.7728, 0.5133, 0.7628], ["In", 0.1455, 0.3882, 0.6932], ["O", 0.9772, 0.3773, 0.7256], ["O", 0.5144, 0.4893, 0.3162], ["O", 0.0014, 0.2623, 0.4537], ["O", 0.0602, 0.7201, 0.6135], ["In", 0.2077, 0.0054, 0.4428], ["O", 0.7756, 0.7967, 0.3458], ["In", 0.7144, 0.316, 0.3633], ["O", 0.0984, 0.2358, 0.6394], ["In", 0.5215, 0.8879, 0.569], ["O", 0.775, 0.0416, 0.8956], ["O", 0.5415, 0.685, 0.3977], ["O", 0.8184, 0.1109, 0.7948], ["In", 0.9197, 0.7416, 0.6631], ["O", 0.1371, 0.7523, 0.3222], ["In", 0.5583, 0.3569, 0.4624], ["In", 0.5751, 0.8909, 0.2362], ["O", 0.2258, 0.3405, 0.3805], ["O", 0.6332, 0.0903, 0.37], ["In", 0.4386, 0.2553, 0.731], ["O", 0.3104, 0.7297, 0.7782], ["O", 0.9037, 0.3591, 0.5339], ["O", 0.622, 0.0709, 0.2133], ["O", 0.9419, 0.8911, 0.8817], ["O", 0.387, 0.0453, 0.7466], ["O", 0.9592, 0.1279, 0.5489], ["O", 0.0824, 0.483, 0.6304], ["O", 0.2612, 0.7087, 0.409], ["In", 0.8233, 0.7764, 0.2706], ["O", 0.0086, 0.8132, 0.4064], ["In", 0.8424, 0.3698, 0.673], ["In", 0.2329, 0.6933, 0.6176], ["O", 0.4378, 0.461, 0.2252], ["O", 0.5328, 0.0724, 0.6093], ["In", 0.359, 0.0747, 0.8309], ["In", 0.7611, 0.9386, 0.7481], ["In", 0.4235, 0.0845, 0.5394], ["In", 0.2579, 0.7628, 0.4864], ["In", 0.9933, 0.4564, 0.7948], ["In", 0.9832, 0.9547, 0.3672], ["O", 0.5693, 0.4685, 0.7393], ["O", 0.5959, 0.9698, 0.7251], ["In", 0.4355, 0.752, 0.7203], ["In", 0.7598, 0.7699, 0.5697], ["O", 0.6454, 0.3027, 0.2931], ["O", 0.1102, 0.8445, 0.4974], ["O", 0.9546, 0.963, 0.7838], ["O", 0.2342, 0.3558, 0.5517], ["In", 0.5338, 0.5613, 0.6758], ["In", 0.453, 0.6108, 0.277], ["O", 0.0058, 0.6444, 0.7849], ["In", 0.5898, 0.0623, 0.4444], ["O", 0.375, 0.2508, 0.8027], ["In", 0.9616, 0.5498, 0.5658], ["O", 0.8123, 0.833, 0.495], ["O", 0.1666, 0.6, 0.539], ["In", 0.2478, 0.3346, 0.8143], ["O", 0.3152, 0.8721, 0.5608], ["In", 0.3556, 0.2743, 0.3529], ["O", 0.5328, 0.2834, 0.2047], ["O", 0.2815, 0.1581, 0.6809], ["In", 0.1212, 0.8955, 0.5709], ["O", 0.5698, 0.2981, 0.5349], ["O", 0.2174, 0.0598, 0.3662], ["In", 0.1955, 0.9532, 0.2988], ["In", 0.0108, 0.6319, 0.3771], ["O", 0.2604, 0.0973, 0.5661], ["O", 0.38, 0.986, 0.4638], ["O", 0.2841, 0.1003, 0.8977], ["In", 0.7169, 0.2243, 0.572], ["In", 0.3075, 0.6387, 0.8444], ["O", 0.4559, 0.7646, 0.5023], ["O", 0.2963, 0.5849, 0.3232], ["O", 0.7841, 0.3641, 0.8016], ["O", 0.5378, 0.3412, 0.3864], ["O", 0.1387, 0.4504, 0.835], ["H", 0.3165, 0.2346, 0.2561], ["H", 0.3076, 0.7098, 0.2263], ["H", 0.4504, 0.5002, 0.193], ["H", 0.4513, 0.2794, 0.1932], ["H", 0.2216, 0.0093, 0.9079], ["H", 0.1704, 0.1496, 0.8806], ["H", 0.7804, 0.0056, 0.9268], ["H", 0.8611, 0.826, 0.8984]]}, "structure_after_r2scan": {"lattice_angstrom": [[11.424, 0.0, 0.0], [-5.712, 9.894, 0.0], [0.0, 0.0, 27.339]], "sites_fractional": [["W", 0.0989, 0.5763, 0.0543], ["Se", 0.7658, 0.2425, 0.993], ["Se", 0.7653, 0.2439, 0.116], ["W", 0.2661, 0.9085, 0.0539], ["Se", 0.933, 0.5762, 0.9928], ["Se", 0.9318, 0.5758, 0.1154], ["W", 0.1009, 0.0766, 0.0546], ["Se", 0.767, 0.7441, 0.9924], ["Se", 0.7653, 0.7416, 0.115], ["W", 0.2656, 0.4086, 0.0541], ["Se", 0.9352, 0.0777, 0.9943], ["Se", 0.9326, 0.0758, 0.1157], ["W", 0.43, 0.7411, 0.0539], ["Se", 0.0983, 0.4088, 0.9933], ["Se", 0.0993, 0.4096, 0.1155], ["W", 0.4324, 0.2423, 0.0538], ["Se", 0.0996, 0.9094, 0.9934], ["Se", 0.0993, 0.9084, 0.1154], ["W", 0.5994, 0.5773, 0.0528], ["Se", 0.2661, 0.2428, 0.993], ["Se", 0.2672, 0.243, 0.1156], ["W", 0.7667, 0.909, 0.0542], ["Se", 0.4303, 0.5755, 0.9922], ["Se", 0.4332, 0.5762, 0.1141], ["W", 0.6001, 0.0773, 0.0547], ["Se", 0.2645, 0.7416, 0.9926], ["Se", 0.2651, 0.7423, 0.1154], ["W", 0.7664, 0.4094, 0.0538], ["Se", 0.4335, 0.0757, 0.9928], ["Se", 0.4319, 0.075, 0.115], ["W", 0.9321, 0.7423, 0.054], ["Se", 0.5991, 0.4088, 0.9922], ["Se", 0.6002, 0.4126, 0.1136], ["W", 0.9314, 0.243, 0.0548], ["Se", 0.5974, 0.9085, 0.994], ["Se", 0.5985, 0.9076, 0.1147], ["In", 0.6982, 0.936, 0.363], ["In", 0.925, 0.3975, 0.4587], ["In", 0.492, 0.0521, 0.6816], ["In", 0.6697, 0.5956, 0.373], ["O", 0.9634, 0.9061, 0.605], ["O", 0.845, 0.6359, 0.5431], ["O", 0.1204, 0.2046, 0.8678], ["O", 0.7838, 0.4266, 0.6074], ["In", 0.2848, 0.2601, 0.6146], ["In", 0.9103, 0.722, 0.4717], ["In", 0.9763, 0.8156, 0.8171], ["In", 0.5799, 0.9383, 0.863], ["O", 0.772, 0.6624, 0.8124], ["O", 0.3261, 0.8356, 0.6805], ["In", 0.5569, 0.1345, 0.2584], ["O", 0.0726, 0.8802, 0.7131], ["O", 0.0809, 0.0892, 0.4467], ["O", 0.407, 0.7933, 0.8938], ["O", 0.8525, 0.23, 0.6261], ["O", 0.5476, 0.8504, 0.3099], ["O", 0.1589, 0.2753, 0.7483], ["O", 0.661, 0.7507, 0.2423], ["In", 0.2111, 0.8396, 0.7493], ["In", 0.0321, 0.2766, 0.3774], ["In", 0.902, 0.058, 0.4819], ["In", 0.0943, 0.0771, 0.7219], ["In", 0.3743, 0.5822, 0.541], ["In", 0.6136, 0.4415, 0.2527], ["In", 0.9221, 0.0662, 0.8459], ["O", 0.3528, 0.5599, 0.6963], ["O", 0.4247, 0.7103, 0.6042], ["O", 0.7138, 0.2986, 0.4439], ["O", 0.5439, 0.0873, 0.8372], ["O", 0.6944, 0.5885, 0.4501], ["O", 0.4794, 0.4156, 0.6273], ["In", 0.6162, 0.7349, 0.4698], ["In", 0.5908, 0.6465, 0.7961], ["In", 0.3392, 0.5722, 0.3977], ["In", 0.6724, 0.1714, 0.7767], ["O", 0.7234, 0.6632, 0.6338], ["O", 0.0013, 0.6021, 0.4547], ["O", 0.3602, 0.2213, 0.4711], ["O", 0.861, 0.5669, 0.6953], ["O", 0.5811, 0.6175, 0.5395], ["O", 0.7146, 0.9262, 0.5873], ["In", 0.0552, 0.342, 0.5776], ["O", 0.1847, 0.9124, 0.8164], ["O", 0.641, 0.257, 0.7099], ["In", 0.2196, 0.292, 0.476], ["O", 0.3473, 0.5013, 0.4669], ["O", 0.3835, 0.9617, 0.2788], ["O", 0.6152, 0.0841, 0.5198], ["O", 0.9544, 0.4063, 0.3774], ["O", 0.8996, 0.0004, 0.6905], ["O", 0.4075, 0.543, 0.8283], ["O", 0.413, 0.7187, 0.2189], ["In", 0.3467, 0.7961, 0.3299], ["O", 0.0225, 0.9339, 0.2868], ["In", 0.8972, 0.0666, 0.6214], ["O", 0.7152, 0.9669, 0.4417], ["O", 0.8243, 0.5503, 0.3589], ["O", 0.6531, 0.8484, 0.8158], ["O", 0.6155, 0.7435, 0.7248], ["O", 0.3275, 0.1964, 0.2801], ["O", 0.9126, 0.0838, 0.3545], ["O", 0.8003, 0.5956, 0.2388], ["In", 0.648, 0.4894, 0.5809], ["In", 0.7782, 0.5289, 0.7634], ["In", 0.1517, 0.4032, 0.6935], ["O", 0.9849, 0.3959, 0.7252], ["O", 0.5259, 0.4965, 0.3157], ["O", 0.0154, 0.2763, 0.4551], ["O", 0.0707, 0.7342, 0.614], ["In", 0.218, 0.0147, 0.4413], ["O", 0.7889, 0.804, 0.3455], ["In", 0.7301, 0.3323, 0.3645], ["O", 0.1065, 0.251, 0.6397], ["In", 0.5301, 0.9044, 0.5679], ["O", 0.7729, 0.0545, 0.8956], ["O", 0.5535, 0.6976, 0.3971], ["O", 0.8247, 0.1279, 0.7939], ["In", 0.9282, 0.7547, 0.663], ["O", 0.1553, 0.7712, 0.3228], ["In", 0.5734, 0.373, 0.4636], ["In", 0.6066, 0.8921, 0.2326], ["O", 0.2399, 0.3525, 0.3808], ["O", 0.6477, 0.1028, 0.369], ["In", 0.444, 0.2683, 0.7329], ["O", 0.3111, 0.7397, 0.777], ["O", 0.9122, 0.372, 0.5344], ["O", 0.6746, 0.0837, 0.2195], ["O", 0.9408, 0.9024, 0.8821], ["O", 0.3955, 0.0593, 0.7472], ["O", 0.9714, 0.1429, 0.5493], ["O", 0.0918, 0.4982, 0.6295], ["O", 0.267, 0.7133, 0.4081], ["In", 0.837, 0.7655, 0.2722], ["O", 0.0248, 0.8282, 0.4071], ["In", 0.8438, 0.3799, 0.6742], ["In", 0.2442, 0.7077, 0.6171], ["O", 0.4353, 0.4529, 0.2264], ["O", 0.541, 0.0853, 0.6087], ["In", 0.3608, 0.0864, 0.8334], ["In", 0.7655, 0.953, 0.7485], ["In", 0.429, 0.1016, 0.535], ["In", 0.2663, 0.7731, 0.4858], ["In", 0.9926, 0.4647, 0.7956], ["In", 0.9965, 0.9616, 0.3642], ["O", 0.5735, 0.4814, 0.7402], ["O", 0.6, 0.9827, 0.725], ["In", 0.4415, 0.7662, 0.7206], ["In", 0.7705, 0.7846, 0.5695], ["O", 0.6451, 0.3076, 0.2969], ["O", 0.121, 0.8587, 0.4981], ["O", 0.9564, 0.9748, 0.7842], ["O", 0.2469, 0.3703, 0.5526], ["In", 0.5416, 0.5757, 0.6763], ["In", 0.4625, 0.6141, 0.2757], ["O", 0.0072, 0.6551, 0.7864], ["In", 0.6014, 0.0735, 0.4432], ["O", 0.377, 0.2621, 0.8044], ["In", 0.9712, 0.5619, 0.5674], ["O", 0.8256, 0.8471, 0.4947], ["O", 0.1781, 0.611, 0.5387], ["In", 0.2496, 0.3463, 0.8155], ["O", 0.3259, 0.8869, 0.5591], ["In", 0.3702, 0.2899, 0.3501], ["O", 0.5393, 0.2649, 0.2067], ["O", 0.2868, 0.1729, 0.6829], ["In", 0.1315, 0.9093, 0.5716], ["O", 0.5848, 0.3146, 0.536], ["O", 0.2308, 0.0738, 0.3656], ["In", 0.2158, 0.9726, 0.2968], ["In", 0.0314, 0.6469, 0.3778], ["O", 0.2723, 0.1101, 0.5698], ["O", 0.3885, 0.9909, 0.4606], ["O", 0.2746, 0.1018, 0.8989], ["In", 0.7235, 0.2379, 0.572], ["In", 0.3056, 0.6497, 0.8439], ["O", 0.4659, 0.7764, 0.5013], ["O", 0.3113, 0.5968, 0.3225], ["O", 0.7837, 0.3742, 0.8008], ["O", 0.5476, 0.3568, 0.3883], ["O", 0.1388, 0.4602, 0.8356], ["H", 0.3163, 0.2482, 0.2543], ["H", 0.3328, 0.7264, 0.2205], ["H", 0.4383, 0.4823, 0.193], ["H", 0.4501, 0.239, 0.1949], ["H", 0.2058, 0.0099, 0.9062], ["H", 0.169, 0.1588, 0.8814], ["H", 0.7821, 0.0255, 0.9278], ["H", 0.86, 0.8363, 0.8987]]}, "definitions": "The barrier for holes is the channel's valence edge less the insulator's, and that for electrons is the insulator's conduction edge less the channel's. By our own rule, the glass's valence edge passes over one filled level for every 20 anions, which in oxides usually puts it 0.2 to 0.7 eV under the highest, and with nitrogen can put it further. Its conduction edge passes over up to as many empty levels that are spread over fewer than ten atoms.", "run_times": ["r²SCAN and HSE06 on the channel in our DFT code, 2 runs (3 to 12 atoms): 24 to 45 s each on 16 vCPUs (AMD EPYC, Intel Xeon).", "melt, quench and vibrations of the glass with PET-MAD, 6 runs (115 atoms): 1,498 to 3,510 s each on 4 vCPUs (AMD EPYC, Intel Xeon).", "r²SCAN relaxation of the glass in our DFT code, 6 runs (115 atoms): 99 to 531 s each on 16 vCPUs (AMD EPYC, Intel Xeon).", "levels of the glass in our DFT code, once with HSE06 and twice with dielectric-dependent PBE0, 6 runs (115 atoms): 359 to 813 s each on 16 vCPUs (AMD EPYC, Intel Xeon).", "melt and quench of the film with PET-MAD, 16 runs (152 atoms): 2,346 to 2,869 s each on 4 vCPUs (AMD EPYC).", "relaxation of the sheet on the film with PET-MAD and D3, 16 runs (188 atoms): 472 to 1,259 s each on 4 vCPUs (AMD EPYC).", "r²SCAN+rVV10 relaxation of the stack in our DFT code, 16 runs (188 atoms): 84 to 374 s each on 16 vCPUs (AMD EPYC, Intel Xeon)."]}